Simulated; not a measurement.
{"material": "amorphous SiO₂/largely crystalline HfO₂ with an oxide layer of 75% Dy and 25% Ba", "family": "dipole layers between amorphous silica and largely crystalline hafnia", "design": {"dopant": "Dy", "codopant": "Ba", "share": 25}, "added_cations_1e14_per_cm2": {"Ba": 1.81, "Dy": 5.44}, "method": "Learned potentials made this structure. NEP89 quenched the two films, and PET-MAD relaxed them, and then, with every mass set to 25 u, melted the middle of the stack at 5000 K, held it at 3200 K for 4.5 ps, cooled it to 1400 K in 9 ps and then to 100 K, and relaxed it. r²SCAN in our DFT code at 500 eV (PAW, Γ point, dipole correction) then relaxed it for up to 12 steps, towards 0.12 eV/Å. Atoms tagged 0 stayed where the potentials put them, and those tagged 2 moved as one body. The undoped stacks' and crystalline oxides' values were calculated beforehand in our DFT code, with the same PAW files. A threshold shift is the vacuum step of a blank, which is the same stack with a layer of HfO₂, less this stack's. The learned potential is poor for open 4f shells, so it melted Y in place of Dy, and only the DFT relaxation tells the two apart. There Dy is trivalent, with its 4f electrons held in the core, so their levels are left out of the gap.", "check_against_measurements": "This method missed its check: for six elements, differences between mean shifts were 0.32 V off, where 0.25 was allowed and predicting no change gives 0.44. That supports a large change's direction, and not its size. The other quantities are unchecked. No measured shift was compared for Ba. Measured with Dy alone, in other stacks: about −0.25 V from a 1 nm cap, of which an unknown share reached the interface (Van Elshocht et al., Journal of Vacuum Science and Technology B 27, 209, 2009).", "limits": "There is no silicon channel, gate metal or fixed charge, and the layer was put at the interface by hand. The potentials have no explicit long-range electrostatics. PET-MAD's energies favour large dipoles more than r²SCAN's do, so it probably exaggerates differences between layers. The slab's free faces can set its gap. The melt's height is fixed by an assumed volume for each oxide, which the added thickness mostly repeats.", "note": "This is one small glass. Its step scatters from glass to glass by 0.6 to 1.2 V, depending on the layer, so only the mean of many is a prediction. A state's shares are as our DFT code divides it among the atoms, and another division would give other shares.", "caution": "Some of these results are doubtful; see the notes after them.", "zero_of_the_shifts": "The blank only adds HfO₂ to HfO₂, which should shift nothing, yet its vacuum step lies 0.26 ± 0.05 V from that of the stack with no layer, for an unknown cause. So the zero of these shifts is unsure by about that much, and those from the blank were mostly more negative than the measured ones.", "threshold_shift_of_all_cells_V": {"mean": -0.667, "standard_error": 0.075, "cells": 128, "mean_from_the_stack_with_no_layer": -0.402}, "r2SCAN": {"vacuum_step_hafnia_less_silica_eV": -0.914, "slab_gap_eV": 3.927, "highest_filled_state_shares": {"O": 0.96, "Si": 0.02, "Hf": 0.01, "Dy": 0.01, "Ba": 0.0}, "lowest_empty_state_shares": {"O": 0.4, "Si": 0.0, "Hf": 0.6, "Dy": 0.0, "Ba": 0.0}, "threshold_shift_V": -0.63, "largest_force_left_eV_per_angstrom": 0.068, "dopants": {"Ba": {"effective_coordination_number": 6.0, "oxygen_bond_angstrom": 2.763, "share_of_its_oxygens_on_Si": 0.69, "share_of_its_oxygens_on_Hf": 0.54}, "Dy": {"effective_coordination_number": 6.01, "oxygen_bond_angstrom": 2.302, "share_of_its_oxygens_on_Si": 0.47, "share_of_its_oxygens_on_Hf": 0.63}}, "Si_O_Si_bridges": 40, "oxygens_on_one_Si": 16, "O_O_bonds": 0}, "structure_from_the_learned_potentials": {"cell_angstrom": [10.5, 10.5, 30.0], "elements": "O Si Si Si O O O Si O O O O O O O Si O O Si Si O O Si O O Si O O Si O Si O Si O Si O O O Si O O O O O Si Si O O O Si O O O O Si O O Si O O O O O Si O Si O Si Si Si O O O O O Hf O Hf O O Hf Hf Hf Hf Hf O O O Hf O O O O Hf O Hf O O O O O O O O O O O O O Hf O Hf Hf O Hf Hf O O O O Hf Hf O O O Hf O O Hf O Hf Hf Hf O O O Hf O O O O Hf O O O O O Dy Dy Dy Dy O O O O Dy Ba O Ba O O Dy O", "tags": "1110101001101010110001001000111010000111111011110110101010000101001110101111211111112121212222212212122212221221222111112111222111222211221221211111111111111111111", "positions_angstrom": [[1.905, 4.404, 16.704], [7.832, 9.13, 10.398], [1.184, 7.487, 12.428], [6.634, 8.382, 7.714], [10.489, 4.755, 14.883], [3.826, 2.789, 9.029], [9.044, 10.063, 9.868], [9.465, 2.589, 8.482], [0.504, 2.255, 8.018], [3.822, 5.653, 14.545], [0.519, 7.959, 11.022], [0.215, 10.23, 7.976], [8.422, 7.608, 10.565], [9.564, 5.928, 6.295], [6.448, 5.64, 15.381], [0.152, 10.073, 6.34], [1.641, 5.897, 12.281], [7.387, 3.203, 14.455], [8.408, 1.641, 6.045], [4.251, 2.934, 7.49], [5.741, 6.997, 7.716], [3.091, 2.522, 11.546], [5.97, 5.375, 7.637], [7.142, 5.053, 6.573], [4.372, 4.703, 10.714], [5.689, 0.572, 6.307], [8.088, 7.968, 7.171], [10.138, 7.206, 8.605], [9.786, 0.778, 10.602], [0.162, 7.389, 13.678], [5.932, 4.914, 10.589], [8.391, 1.663, 7.68], [3.258, 3.553, 10.344], [6.766, 9.087, 9.157], [2.854, 0.858, 6.353], [1.548, 0.157, 5.681], [4.211, 0.313, 5.637], [0.897, 0.778, 10.204], [9.911, 7.086, 10.188], [6.848, 5.296, 11.727], [5.461, 1.954, 15.642], [7.375, 9.744, 11.796], [1.85, 4.314, 10.156], [4.683, 4.481, 7.19], [8.168, 10.421, 13.178], [2.634, 9.724, 13.802], [4.686, 4.373, 16.735], [9.253, 2.219, 10.037], [3.076, 2.492, 6.428], [6.251, 2.105, 14.215], [10.072, 5.557, 10.709], [6.43, 4.784, 9.073], [1.13, 10.216, 14.197], [9.149, 4.119, 8.086], [4.881, 5.69, 15.729], [2.651, 0.53, 7.963], [2.469, 8.351, 12.88], [9.586, 7.378, 7.072], [9.504, 0.503, 5.647], [8.792, 3.213, 5.646], [6.974, 1.133, 5.457], [5.131, 2.477, 13.072], [6.045, 9.573, 6.802], [3.615, 1.933, 12.971], [5.433, 1.809, 7.344], [8.686, 4.574, 6.592], [9.483, 0.657, 12.185], [9.355, 1.066, 15.98], [0.831, 4.744, 11.381], [1.196, 0.878, 8.597], [9.903, 0.347, 19.564], [10.424, 8.464, 6.174], [8.475, 2.717, 20.787], [4.725, 10.274, 20.484], [1.405, 2.494, 20.886], [8.404, 6.622, 18.129], [10.169, 1.293, 22.728], [3.1, 3.895, 20.41], [5.0, 7.731, 20.805], [1.458, 5.0, 20.123], [5.064, 1.31, 19.232], [10.225, 4.15, 20.434], [10.285, 8.912, 20.251], [6.573, 9.067, 20.403], [6.669, 5.072, 24.117], [4.504, 5.204, 19.899], [4.92, 9.024, 24.481], [6.571, 2.705, 18.723], [4.92, 7.656, 23.011], [8.689, 7.462, 16.299], [3.165, 3.821, 22.531], [6.669, 6.539, 22.722], [10.172, 3.821, 22.534], [10.168, 5.07, 24.119], [3.167, 1.292, 22.725], [8.428, 1.645, 19.067], [4.916, 3.774, 24.481], [1.422, 9.02, 24.483], [6.653, 8.027, 18.652], [10.168, 6.54, 22.726], [7.015, 0.27, 19.43], [1.421, 3.773, 24.493], [1.418, 0.963, 24.543], [8.419, 0.967, 24.542], [3.413, 8.041, 18.672], [8.415, 6.218, 24.54], [6.676, 3.819, 22.533], [4.92, 0.965, 24.535], [8.862, 4.86, 17.22], [4.919, 2.406, 23.01], [6.676, 9.069, 22.528], [1.283, 1.412, 19.072], [1.418, 7.655, 23.008], [1.418, 6.217, 24.54], [8.42, 7.657, 23.009], [0.026, 3.936, 16.631], [4.666, 7.028, 16.678], [8.756, 5.366, 19.984], [1.855, 1.022, 17.243], [8.397, 8.308, 20.891], [10.169, 10.317, 24.114], [3.182, 8.881, 20.434], [1.428, 7.909, 20.949], [9.022, 0.95, 14.409], [3.171, 6.541, 22.726], [6.671, 10.32, 24.113], [10.171, 9.069, 22.527], [6.631, 5.509, 18.39], [5.006, 6.735, 18.648], [10.279, 2.891, 18.716], [1.418, 2.408, 23.017], [8.421, 2.41, 23.015], [3.168, 10.316, 24.112], [8.424, 3.775, 24.492], [1.799, 10.042, 19.552], [4.892, 2.675, 20.902], [3.168, 5.069, 24.117], [6.672, 1.291, 22.723], [4.468, 0.299, 17.664], [4.921, 6.217, 24.543], [8.422, 9.023, 24.484], [10.02, 8.561, 15.347], [3.168, 9.068, 22.526], [8.297, 1.787, 16.98], [3.57, 9.479, 15.099], [3.214, 2.481, 18.912], [2.662, 2.41, 14.206], [3.37, 2.581, 16.41], [6.855, 3.768, 16.621], [1.789, 5.999, 14.988], [2.59, 9.415, 17.07], [9.936, 7.753, 18.777], [0.341, 3.519, 12.239], [9.739, 10.14, 16.582], [3.389, 0.326, 12.844], [0.471, 1.876, 13.622], [8.329, 5.696, 13.718], [0.081, 2.129, 15.812], [6.118, 9.443, 15.933], [6.749, 0.609, 13.74], [1.268, 7.86, 16.117], [6.643, 4.28, 20.284], [8.479, 9.058, 14.011]]}, "structure_after_r2SCAN": {"cell_angstrom": [10.5, 10.5, 30.0], "elements": "O Si Si Si O O O Si O O O O O O O Si O O Si Si O O Si O O Si O O Si O Si O Si O Si O O O Si O O O O O Si Si O O O Si O O O O Si O O Si O O O O O Si O Si O Si Si Si O O O O O Hf O Hf O O Hf Hf Hf Hf Hf O O O Hf O O O O Hf O Hf O O O O O O O O O O O O O Hf O Hf Hf O Hf Hf O O O O Hf Hf O O O Hf O O Hf O Hf Hf Hf O O O Hf O O O O Hf O O O O O Dy Dy Dy Dy O O O O Dy Ba O Ba O O Dy O", "tags": "1110101001101010110001001000111010000111111011110110101010000101001110101111211111112121212222212212122212221221222111112111222111222211221221211111111111111111111", "positions_angstrom": [[2.077, 4.409, 16.698], [7.851, 9.134, 10.394], [1.291, 7.485, 12.413], [6.634, 8.382, 7.714], [10.657, 4.767, 14.89], [3.826, 2.789, 9.029], [9.053, 10.078, 9.856], [9.465, 2.589, 8.482], [0.504, 2.255, 8.018], [3.981, 5.658, 14.568], [0.579, 7.96, 11.024], [0.215, 10.23, 7.976], [8.462, 7.618, 10.567], [9.564, 5.928, 6.295], [6.617, 5.621, 15.379], [0.152, 10.073, 6.34], [1.729, 5.894, 12.262], [7.543, 3.193, 14.444], [8.408, 1.641, 6.045], [4.251, 2.934, 7.49], [5.741, 6.997, 7.716], [3.151, 2.471, 11.566], [5.97, 5.375, 7.637], [7.142, 5.053, 6.573], [4.458, 4.622, 10.783], [5.689, 0.572, 6.307], [8.088, 7.968, 7.171], [10.138, 7.206, 8.605], [9.803, 0.784, 10.597], [0.299, 7.393, 13.685], [6.013, 4.833, 10.612], [8.391, 1.663, 7.68], [3.308, 3.524, 10.376], [6.766, 9.087, 9.157], [2.854, 0.858, 6.353], [1.548, 0.157, 5.681], [4.211, 0.313, 5.637], [0.913, 0.779, 10.202], [9.954, 7.095, 10.198], [7.007, 5.108, 11.712], [5.603, 1.992, 15.636], [7.44, 9.739, 11.814], [1.914, 4.298, 10.176], [4.683, 4.481, 7.19], [8.28, 10.41, 13.187], [2.782, 9.695, 13.776], [4.86, 4.384, 16.768], [9.261, 2.221, 10.039], [3.076, 2.492, 6.428], [6.387, 2.115, 14.212], [10.136, 5.569, 10.719], [6.43, 4.784, 9.073], [1.278, 10.205, 14.135], [9.149, 4.119, 8.086], [5.052, 5.682, 15.741], [2.651, 0.53, 7.963], [2.6, 8.333, 12.837], [9.586, 7.378, 7.072], [9.504, 0.503, 5.647], [8.792, 3.213, 5.646], [6.974, 1.133, 5.457], [5.269, 2.458, 13.051], [6.045, 9.573, 6.802], [3.756, 1.902, 12.971], [5.433, 1.809, 7.344], [8.686, 4.574, 6.592], [9.552, 0.65, 12.182], [9.54, 1.063, 15.974], [0.893, 4.749, 11.387], [1.196, 0.878, 8.597], [10.104, 0.339, 19.568], [10.424, 8.464, 6.174], [8.68, 2.707, 20.794], [4.921, 10.262, 20.475], [1.611, 2.481, 20.897], [8.59, 6.614, 18.143], [10.374, 1.303, 22.738], [3.308, 3.881, 20.42], [5.199, 7.723, 20.809], [1.662, 4.975, 20.132], [5.268, 1.299, 19.234], [10.431, 4.128, 20.442], [10.485, 8.902, 20.254], [6.775, 9.058, 20.408], [6.874, 5.082, 24.126], [4.705, 5.188, 19.909], [5.126, 9.034, 24.49], [6.775, 2.701, 18.724], [5.126, 7.666, 23.02], [8.843, 7.463, 16.313], [3.37, 3.831, 22.54], [6.874, 6.549, 22.732], [10.378, 3.831, 22.543], [10.374, 5.08, 24.129], [3.372, 1.302, 22.735], [8.633, 1.636, 19.072], [5.121, 3.784, 24.491], [1.627, 9.03, 24.492], [6.853, 8.015, 18.663], [10.373, 6.55, 22.736], [7.223, 0.271, 19.469], [1.626, 3.783, 24.503], [1.623, 0.973, 24.553], [8.624, 0.977, 24.552], [3.618, 8.049, 18.663], [8.62, 6.228, 24.55], [6.881, 3.829, 22.543], [5.125, 0.975, 24.545], [9.05, 4.856, 17.217], [5.125, 2.416, 23.019], [6.882, 9.079, 22.537], [1.485, 1.403, 19.082], [1.623, 7.665, 23.017], [1.623, 6.227, 24.55], [8.625, 7.667, 23.018], [0.207, 3.922, 16.622], [4.866, 7.029, 16.686], [8.965, 5.339, 19.978], [2.03, 1.025, 17.247], [8.6, 8.29, 20.901], [10.374, 10.327, 24.123], [3.379, 8.87, 20.432], [1.629, 7.912, 20.958], [9.176, 0.927, 14.413], [3.376, 6.551, 22.736], [6.876, 10.33, 24.122], [10.376, 9.079, 22.536], [6.826, 5.495, 18.397], [5.202, 6.722, 18.658], [10.48, 2.882, 18.71], [1.623, 2.418, 23.026], [8.626, 2.42, 23.024], [3.373, 10.326, 24.122], [8.629, 3.785, 24.501], [2.003, 10.034, 19.549], [5.105, 2.669, 20.907], [3.373, 5.079, 24.127], [6.878, 1.301, 22.732], [4.664, 0.312, 17.654], [5.126, 6.227, 24.553], [8.628, 9.033, 24.493], [10.16, 8.552, 15.347], [3.373, 9.078, 22.535], [8.5, 1.796, 16.983], [3.693, 9.441, 15.088], [3.414, 2.469, 18.918], [2.813, 2.367, 14.215], [3.549, 2.577, 16.422], [7.032, 3.774, 16.629], [1.945, 6.023, 15.012], [2.755, 9.418, 17.082], [10.136, 7.749, 18.78], [0.389, 3.529, 12.244], [9.935, 10.141, 16.574], [3.572, 0.292, 12.84], [0.619, 1.846, 13.592], [8.488, 5.625, 13.686], [0.265, 2.124, 15.768], [6.265, 9.368, 15.905], [6.883, 0.61, 13.772], [1.415, 7.881, 16.114], [6.846, 4.26, 20.29], [8.599, 9.044, 14.013]]}, "notes_on_the_results": {"known_limit": "Where our DFT code holds a lanthanide's 4f shell in the core, it uses pslibrary's PAW files with an added f projector. That projector was set by agreement with VASP, so a repeat in VASP isn't wholly independent. "}, "run_times": ["melt and quench of 2 cells with the learned potential PET-MAD, 64 runs (163 atoms): 2,041 to 4,757 s each on 4 vCPUs (AMD EPYC, Intel Xeon).", "r²SCAN relaxation in our DFT code, 128 runs (163 atoms): 119 to 1,450 s each on 16 vCPUs (AMD EPYC, Intel Xeon).", "HSE06 single point in our DFT code, 4 runs (163 atoms): 458 to 1,595 s each on 16 vCPUs (AMD EPYC, Intel Xeon)."]}